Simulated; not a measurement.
{"fragment": "AlF3", "formula": "AlF3", "face": "RuAl(110)", "about": "Part of a network of reactions for the thermal atomic layer deposition of RuAl on itself. The slab was cut from the crystal at rev-vdW-DF2's lattice (a = 2.993 Å), and is 6.3 Å thick, with its lowest 50% of atoms held and Al and Ru outermost. In rev-vdW-DF2 its surface energy is 42% above that of the lowest face that was tried, (100), at chemical potentials midway between those of the film's equilibria with its two neighbouring solids. In rev-vdW-DF2's tests of this slab with Cl, CO and an adatom, a finer k-mesh than the energies' moved an energy of adsorption by up to 0.007 eV (0.4%), a wider cell (where the site was the same) by 0.01 eV (0.6%), and more held layers by 0.05 eV (2.7%), where the percentages are of those energies' mean size. The clean slab has no moment in rev-vdW-DF2, but r²SCAN+rVV10 has a magnetic state that is 1 meV an atom lower, which isn't used.", "method": "Plane-wave PAW DFT. rev-vdW-DF2 made the structures and vibrations, from starts that learned potentials proposed, and r²SCAN+rVV10, optB88-vdW and RPBE are single points on those structures. optB88-vdW is close kin to rev-vdW-DF2, so their agreement shows little, and RPBE has no dispersion, so it binds large fragments too weakly. A star marks what is adsorbed. Each fragment is alone in its cell on a clean face, where a film that grows is crowded and rough. Energies are electronic, with no zero-point energy unless they say so. The slab is Al32Ru32, with its lowest 32 atoms held, in a cell of 1.01 nm² by 22.5 Å, with a dipole correction. Its k-mesh is 2×2 shifted for structures and 3×3 for energies, which are extrapolated from a Gaussian smearing of 0.2 eV. Each energy had a search for lower electronic states. rev-vdW-DF2's also tested for a magnet, and the other methods have spin only where it found one. Free molecules and solids were relaxed in rev-vdW-DF2 too, in cells and meshes of their own, and each method has one cutoff for them and the slab. Atoms count as bonded within 1.22 times the sum of their covalent radii plus 0.1 Å, and hollows of different stacking aren't told apart. Wavenumbers are with the slab held still, so by the reduced mass the stretch of a bond to one of its atoms is too low, by up to about half where that atom is much the lighter.", "search": "The learned potential PET-MAD relaxed 112 starts, which were made by docking it at random sites. It then tried 64 changes to the lowest. Another learned potential relaxed 144 more starts. DFT relaxed 5 of the proposed structures.", "known_errors": ["Against 9 binding energies of H, O and small molecules on Ru, Rh and Ir, derived from measurements, the mean absolute error was 0.33 eV (29% of the mean size) in rev-vdW-DF2, 0.49 (43%) in r²SCAN+rVV10, 0.33 (29%) in optB88-vdW and 0.29 (25%) in RPBE. In rev-vdW-DF2, all of them were too strong. RPBE's error is mostly that of NH₃ and two alkanes, which it binds too weakly or not at all. In rev-vdW-DF2, 7 differences between them of over 0.2 eV (0.61 on average) were 25% off, and 100% had the right sign. So rev-vdW-DF2 missed our pass mark (0.2 eV and 25%, with differences under 50% off and 85% right in sign). Trends between faces are barely tested. No measured case had a halogen, a precursor or a large ligand, or was on Mo or a compound.", "In all 26 whole reactions that were checked against tabulated enthalpies (of metal halides, carbonyls and RuO₄), all four methods put the way from the gaseous precursor to the film too far uphill, by a mean 1.6 to 1.9 eV a molecule (47% to 57% of the mean size). Their spread doesn't show this error, and how it's shared among the steps is unknown.", "A random 75 early fragments were searched again, about three times as hard and from another seed. In rev-vdW-DF2 that found a state over 0.1 eV lower (3% of a mean formation energy) in 6 of them, by at most 0.8 eV. The larger ones among them had had about 50 to 65 starts on PET-MAD, where later ones have 112."], "first_starts_that_became_something_else_on_PET-MAD": {"AlF2* + F*": 1}, "adsorption_energy_eV": {"reaction": "AlF3(g) → AlF3*", "rev-vdW-DF2": -1.66, "r²SCAN+rVV10": -1.95, "optB88-vdW": -1.71, "RPBE": -0.97, "range": "0.98 eV, 62% of their mean size (0.29 eV without RPBE)", "signs": "agree"}, "formation_energy_eV": {"reaction": "Al(solid) + 3 HF(g) → AlF3* + 1.5 H2(g)", "rev-vdW-DF2": -5.38, "r²SCAN+rVV10": -5.74, "optB88-vdW": -5.77, "RPBE": -4.48, "range": "1.29 eV, 24% of their mean size (0.39 eV without RPBE)", "signs": "agree"}, "desorption": {"about": "Whole, by detailed balance with an ideal gas, assuming that every collision sticks with no barrier, on 15 sites a nm². It may react sooner. The adsorbate's atoms vibrate harmonically on a rigid slab, with imaginary modes and those under 50 cm⁻¹ raised to that, which understates the entropy of what is loosely bound.", "°C": [200, 300, 400], "rev-vdW-DF2_zero_point_change_on_adsorbing_eV": 0.01, "free_energy_of_adsorption_at_10_Pa_eV": {"rev-vdW-DF2": [-0.43, -0.19, 0.06], "r²SCAN+rVV10": [-0.71, -0.47, -0.23], "optB88-vdW": [-0.47, -0.23, 0.01], "RPBE": [0.27, 0.51, 0.75]}, "log10_rate_constant_per_s": {"rev-vdW-DF2": [-0.6, 2.3, 4.3], "r²SCAN+rVV10": [-3.7, -0.2, 2.2], "optB88-vdW": [-1.1, 1.9, 4.0], "RPBE": [6.8, 8.4, 9.5], "range": [10.5, 8.6, 7.3], "range_without_RPBE": [3.1, 2.5, 2.1]}}, "in_rev-vdW-DF2": {"bonded": "Al to 1 Al and 2 Ru; F to 1 Al; F to 1 Ru", "bonds_to_the_slab_Å": {"Al1–Ru(s)": [2.55, 2.89], "Al1–Al(s)": [2.8], "F2–Al(s)": [1.94], "F3–Ru(s)": [2.32]}, "own_bonds_Å": {"Al1–F2": 1.81, "Al1–F3": 1.74, "Al1–F4": 1.66}, "bader_charge_e": -0.27, "bader_charges_e": {"Al1": 2.38, "F2": -0.94, "F3": -0.84, "F4": -0.87}, "work_function_eV": {"clean": 4.91, "with_it": 5.78}, "d_band_centre_of_the_bonded_atoms_when_clean_eV": -0.83, "largest_move_of_a_slab_atom_Å": 0.14, "wavenumbers_cm-1": "59 83 93 108 173 195 213 264 354 493 621 817", "poses_and_their_eV_above_it_on_the_structures_mesh": [["Al to 2 Al and 1 Ru; F to 1 Al (×2)", -0.02], ["Al to 1 Al and 2 Ru; F to 1 Al; F to 1 Ru", 0.0], ["Al to 1 Al and 2 Ru; F to 1 Ru; F to 1 Al", 0.0]], "structure_Å": "Al1 0.00 0.00 2.19; F2 -1.32 1.24 2.07; F3 1.35 1.09 2.33; F4 -0.18 -0.96 3.54; Al(s) -1.33 1.37 0.14; Ru(s) 1.33 1.39 0.03; Ru(s) -0.46 -1.13 -0.05"}, "run_times": ["a search for a fragment's poses with the learned potential PET-MAD (68 atoms): 337 s on 16 vCPUs (AMD EPYC).", "relaxations with a learned potential, and not DFT (68 atoms): 13 s on one shared H100.", "rev-vdW-DF2 relaxation of a slab, 6 runs (64 to 68 atoms): 22 to 149 s each on 16 vCPUs (AMD EPYC, Intel Xeon).", "rev-vdW-DF2 single point on a slab, with a search for lower electronic states, 4 runs (64 to 68 atoms): 40 to 566 s each on 16 vCPUs (AMD EPYC, Intel Xeon).", "r²SCAN+rVV10 single point on a slab, with a search for lower electronic states, 2 runs (64 to 68 atoms): 60 to 177 s each on 16 vCPUs (AMD EPYC, Intel Xeon).", "optB88-vdW single point on a slab, with a search for lower electronic states, 2 runs (64 to 68 atoms): 48 to 61 s each on 16 vCPUs (Intel Xeon).", "RPBE single point on a slab, with a search for lower electronic states, 2 runs (64 to 68 atoms): 22 to 35 s each on 16 vCPUs (AMD EPYC, Intel Xeon).", "rev-vdW-DF2 force constants of an adsorbate by finite differences in the DFT code (68 atoms): 161 s on 16 vCPUs (AMD EPYC)."]}